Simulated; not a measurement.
{"formula": "TiCu4Zn", "space_group": "F-43m", "property": "relaxed structure and formation energy", "method": {"name": "r²SCAN", "program": "dft", "known_error": "On alloys and other crystals with few anions or none in our tests, it missed measured formation enthalpies by 0.05 eV per atom and volumes by 1.5% on average. Its competing phases and elements may have used any of our builds. Put on one zero, their energies agreed within 0.13 meV per atom in nine of ten, but about one magnetic run in fifty ended in another state."}, "notes": ["A learned potential took the relaxation's first steps, and DFT finished it. No distortion of lower symmetry was looked for, except any that an order of spins or orbitals brings, so the crystal may be unstable against one.", "The hull is built from a list of measured and predicted phases of these elements, in the same method. Most of those were relaxed by a learned potential and then loosely by DFT, which in a few left the potential's cell as it was.", "In our tests the cohesive energies of 22 transition metals missed by 0.4 eV per atom on average, and a compound carries its elements' errors in proportion.", "The states at the Fermi level are averaged over about 0.1 eV.", "The formation energy is relative to ω-Ti (lower in r²SCAN than its usual form), fcc Cu and hcp Zn.", "Our list of phases has no other structure of this formula, so none was compared."], "values": {"formation_energy_eV_per_atom": -0.068, "energy_above_hull_meV_per_atom": 58, "cohesive_energy_eV_per_atom": 3.69, "band_gap_eV": 0.0, "states_at_fermi_level_per_eV_per_atom": 0.26, "unenhanced_sommerfeld_coefficient_mJ_per_K2_per_mol_of_atoms": 0.61, "density_g_per_cm3": 7.95, "volume_Å3_per_atom": 12.79, "magnetic_order": "none", "dimensions_of_bonding": 3, "is_polar": false, "nearest_neighbours_Å": {"Cu–Cu": 2.38, "Cu–Zn": 2.8, "Ti–Cu": 2.8}, "neighbours": {"Ti": "12 Cu at 2.80 Å and 4 Zn at 2.92 Å", "Cu": "6 Cu (3 at 2.38 and 3 at 2.39 Å), 3 Zn at 2.80 Å and 3 Ti at 2.80 Å [icosahedron]", "Zn": "12 Cu at 2.80 Å and 4 Ti at 2.92 Å"}, "lowest_mixture_of_other_formulas": [{"formula": "TiCu2Zn", "space_group": "Fm-3m", "share_of_atoms": 0.667, "formation_energy_eV_per_atom": -0.19, "structure_is_from": "the Materials Project"}, {"formula": "Cu", "share_of_atoms": 0.333}], "energy_above_that_mixture_meV_per_atom": 58}, "structure": {"cell": {"a": 6.746}, "sites": [["Ti", "4a", 0, 0, 0], ["Cu", "16e", 0.6249, 0.6249, 0.6249], ["Zn", "4c", 0.25, 0.25, 0.25]], "relaxed_in": "r²SCAN", "before_relaxation": {"source": "a calculated one from the Alexandria database", "space_group": "F-43m", "cell": {"a": 6.831}, "sites": [["Ti", "4a", 0, 0, 0], ["Cu", "16e", 0.6249, 0.6249, 0.6249], ["Zn", "4c", 0.25, 0.25, 0.25]]}}, "notes_on_the_results": {"notes": ["No lower state came from starting with parallel or opposed spins.", "It has no gap, as the valence and conduction bands overlap, by at least 0.33 eV."]}, "run_times": {"relaxation_and_ground_state": ["The learned potential PET-MAD, first guess at the structure, which DFT may not use (6 atoms): 17 s on 4 vCPUs (AMD EPYC).", "r²SCAN single point, 9 runs: from 3 s (6 atoms, 8×8×8 k-mesh, light settings) to 15 s (12 atoms, 256 k-points, spin-polarised, light settings) on 4 vCPUs, summing to 85 s.", "r²SCAN relaxation (6 atoms, 8×8×8 k-mesh, 4 steps): 11 s on 4 vCPUs (Intel Xeon).", "r²SCAN single point with band energies, 3 runs (6 atoms, 8×8×8 k-mesh): from 4 s (bands at 15 k-points) to 12 s (bands at 298 k-points) on 4 vCPUs (AMD EPYC), summing to 22 s.", "Together these used 9.0 vCPU-minutes."]}}